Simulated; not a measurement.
{"formula": "Sr2CrWO6", "space_group": "I4/mmm", "property": "a calculation that gave no result", "of": {"calculation": "the spins' linear response", "settings": {"transition": "Néel", "functional": "r2SCAN"}}, "method": {"name": "the spins' linear response, for the crystal as relaxed in r²SCAN+U (U = 1 eV on Cr and 3 eV on W)", "program": "dft"}, "notes": ["The remaining notes are on the crystal's structure and ground state.", "The gap in r²SCAN+U may be too narrow, but a U on Mo or W can also open a gap in a crystal that is really a metal.", "The magnetic orders were compared without spin–orbit coupling, which is strong on W, and can change which is lowest.", "r²SCAN+U can choose the wrong magnetic order, or give one to a crystal that really has none."], "caution": "The crystal's structure or ground state is in some doubt; see the notes after the results.", "structure": {"cell": {"a": 5.614, "c": 7.72}, "sites": [["Sr", "4d", 0, 0.5, 0.25], ["Cr", "2a", 0, 0, 0], ["W", "2b", 0, 0, 0.5], ["O", "4e", 0, 0, 0.2539], ["O", "8h", 0.2483, 0.2483, 0]], "relaxed_in": "r²SCAN+U (U = 1 eV on Cr and 3 eV on W)", "starting_structure": "a calculated one from the Materials Project"}, "ground_state": {"method": "r²SCAN+U", "program": "dft", "energy_above_hull_meV_per_atom": 18, "magnetic_order": "antiferromagnetic"}, "notes_on_the_results": {"notes": ["The calculation in r²SCAN gave no ordering temperature. The response leaves out the U with which the crystal was relaxed. In this calculation its electrons settled in a metallic state, which is probably not their lowest, so there are no values.", "The remaining notes are on the crystal's structure and ground state.", "The lowest calculated mixture of competing phases rests on the fitted energy of W, with which that metal's compounds are usually off by 0.1 eV for each of its atoms, and seldom by over 0.3. Alloys and other metal-rich compounds of W are left out in r²SCAN+U, and one of them might lower the mixture."]}, "run_times": {"this_calculation": ["r²SCAN single point (20 atoms, 64 k-points, spin-polarised, light settings): 19 s on 4 vCPUs (AMD EPYC)."]}}